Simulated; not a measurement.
{"formula": "Bi4MgO9", "space_group": "P2/c", "property": "dielectric response", "method": {"name": "r²SCAN perturbation theory, at 0 K", "program": "dft", "known_error": "In our tests of r²SCAN on salts of Pb or Bi, without spin–orbit coupling, the static permittivity was typically 17% from the measured one and up to 68% (12 crystals), and no electronic permittivity under 10 was compared with a measurement."}, "notes": ["The indices and the reflectance, at normal incidence, hold well below the gap and above the vibrations, and the polarisability is by Clausius and Mossotti's relation. A single permittivity is a mean over directions, and the single index and the reflectance follow from the mean electronic permittivity. The principal indices are listed lowest first, and the birefringence is their spread.", "Tensors have x along a and y in the plane of a and b, and a Born tensor is that of the atom at its site's listed position, with a row for each direction of the field. An element's sites are numbered in the structure's order.", "The listed frequencies are harmonic, at Γ and transverse, with each degenerate set given once. Stability away from Γ wasn't calculated.", "The remaining notes are on the crystal's structure and ground state.", "The gap in r²SCAN is typically 20 to 30% too narrow, by our tests."], "caution": "Some of these results are doubtful; see the notes after them.", "values": {"static_permittivity": 22.1, "electronic_permittivity": 5.72, "ionic_permittivity": 16.4, "refractive_index": 2.39, "principal_refractive_indices": [2.315, 2.365, 2.493], "birefringence": 0.178, "reflectance_below_the_gap": 0.168, "electronic_polarisability_Å3_per_formula_unit": 29.1, "static_permittivity_tensor": [[16.3, 0, -0.7], [0, 28.9, 0], [-0.7, 0, 21.0]], "electronic_permittivity_tensor": [[5.55, 0, -0.36], [0, 5.59, 0], [-0.36, 0, 6.03]], "born_charges_e": [{"site": "Bi1", "mean": 4.97, "tensor": [[5.47, 0.63, -0.1], [0.23, 4.44, 0.03], [0.24, -0.3, 5.0]]}, {"site": "Bi2", "mean": 4.36, "tensor": [[3.58, 0.08, -0.21], [-0.28, 4.79, 0.2], [-0.59, -0.03, 4.7]]}, {"site": "Mg", "mean": 2.39, "tensor": [[2.48, 0, 0.22], [0, 2.42, 0], [0.07, 0, 2.28]]}, {"site": "O1", "mean": -2.45, "tensor": [[-2.35, 0, -0.45], [0, -2.1, 0], [-0.74, 0, -2.9]]}, {"site": "O2", "mean": -2.6, "tensor": [[-2.25, 0.57, -0.66], [0.63, -2.2, -0.54], [-0.84, -0.38, -3.35]]}, {"site": "O3", "mean": -2.27, "tensor": [[-1.82, 0.18, 0.38], [0.23, -2.85, -1.02], [0.28, -0.75, -2.14]]}, {"site": "O4", "mean": -2.16, "tensor": [[-2.4, 0.23, 0.25], [0.53, -2.15, -0.22], [0.4, -0.41, -1.95]]}, {"site": "O5", "mean": -2.27, "tensor": [[-2.65, -0.33, 0.46], [-0.08, -2.21, -0.1], [0.84, -0.1, -1.95]]}], "infrared_active_frequencies_cm-1": [56, 71, 78, 86, 90, 105, 118, 127, 142, 155, 159, 175, 184, 201, 221, 221, 227, 241, 265, 299, 311, 323, 339, 349, 388, 390, 420, 434, 450, 452, 473, 483, 527, 539, 548, 576, 590, 604, 654], "permittivity_that_each_adds": [0.01, 1.57, 1.92, 0.46, 1.28, 0.61, 0.05, 0.02, 0.83, 0.49, 0.02, 1.21, 0.06, 0.01, 0.31, 1.6, 0.21, 0.14, 1.15, 0.56, 0.04, 1.47, 0.09, 0.05, 0.18, 0.03, 0.69, 0.16, 0.02, 0.16, 0.1, 0.04, 0.38, 0.31, 0.01, 0.08, 0.01, 0.01, 0.01], "other_optical_frequencies_cm-1": [53, 60, 67, 72, 85, 90, 91, 96, 115, 133, 136, 141, 159, 163, 173, 186, 194, 210, 227, 256, 264, 286, 298, 299, 325, 354, 359, 390, 400, 428, 443, 458, 461, 477, 488, 529, 531, 584, 584, 642, 662, 671], "highest_polar_longitudinal_frequency_cm-1": 657}, "structure": {"cell": {"a": 8.258, "b": 5.659, "c": 11.153, "beta": 130.19}, "sites": [["Bi", "4g", 0.2007, 0.1928, 0.0534], ["Bi", "4g", 0.3741, 0.2682, 0.8515], ["Mg", "2e", 0, 0.2687, 0.25], ["O", "2f", 0.5, 0.0618, 0.25], ["O", "4g", 0.1282, 0.1391, 0.6141], ["O", "4g", 0.1875, 0.3842, 0.2022], ["O", "4g", 0.2405, 0.0095, 0.4132], ["O", "4g", 0.2566, 0.4631, 0.9566]], "relaxed_in": "r²SCAN", "starting_structure": "a calculated one from the Materials Project"}, "ground_state": {"method": "r²SCAN", "program": "dft", "energy_above_hull_meV_per_atom": 68, "magnetic_order": "none"}, "notes_on_the_results": {"notes": ["The k-mesh may be coarse for the vibrations. It wasn't refined further, since a small error in their forces would change the static permittivity by under 4%.", "Of the 16.4 that the ions add to the mean permittivity, 1.92 comes from the vibration at 78 cm⁻¹ (kinetic energy 90% Bi), 1.60 from that at 221 cm⁻¹ (77% O and 14% Mg) and 1.57 from that at 71 cm⁻¹ (77% Bi and 21% O). The polar vibrations' mean frequency, weighted by what each adds and taken over inverse squares, is 122 cm⁻¹.", "The lowest optical vibration's kinetic energy is 77% Bi and 22% O, and the highest one's 98% O.", "The structure's symmetry forbids piezoelectricity."]}, "run_times": {"this_property": ["r²SCAN DFPT Γ-point phonons, permittivity and Born charges with their ground state (28 atoms, 48 k-points, further k-points of its own for the field's response): 2.3 min on 16 vCPUs (AMD EPYC)."]}}